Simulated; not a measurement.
{"formula": "Pd3RhTe6", "space_group": "R3", "property": "optical response and colour of a metal", "method": {"name": "r²SCAN", "program": "dft", "known_error": "In our tests on 21 metals, its reflectance near 633 nm missed the measured one by 4 percentage points in the median, but by 19 to 28 in copper, TiN and AuAl₂, and in an earlier test by 38 in VN."}, "notes": ["The spectrum is that of independent particles, without local fields or spin–orbit coupling. The free electrons' damping isn't calculated, but taken as 0.1 eV. The transitions between bands are smeared by 0.1 eV, and their lifetimes, which would smooth peaks and dips, are left out.", "A reflectance is a flat surface's at normal incidence, and the colour is that of its mirror reflection in daylight. They and ε are means over polarisations. The film is free-standing and has that mean ε, and the sunlight is AM1.5G. The sphere is far smaller than the wavelength, and a value for a range is a mean over photon energy. The dip is the lowest clear local minimum from 390 to 750 nm, and its place is only rough.", "The lowest plasmon is taken as the first energy at which ε₁ rises through zero with an ε₂ under 2, or under 5 if that zero is sharp. The strongest peak of energy loss can lie far higher. Over 8 eV ε₁ often grazes zero, so the plasmon can be many eV wide, and another zero could have counted. Its energy hasn't been tested against measurement."], "values": {"unscreened_plasma_energy_of_free_electrons_eV": 3.54, "least_unscreened_plasma_energy_over_polarisations_eV": 3.47, "polarisation_of_plasmon_and_onset": "none, as they are those of the mean ε", "lowest_plasmon_eV": 17.61, "interband_onset_eV": null, "reflectance_percent": {"450 nm": 59, "550 nm": 59, "633 nm": 56, "650 nm": 56}, "permittivity_at_633_nm": {"ε1": -2.0, "ε2": 20}, "dip_in_reflectance": {"wavelength_nm": 650, "reflectance_percent": 56}, "interband_ε2": {"0.5 eV": 86, "0.75 eV": 44, "1 eV": 31, "1.25 eV": 23, "1.5 eV": 22, "2 eV": 20, "3 eV": 10, "5 eV": 4.3}, "plasmonic_quality_−ε1/ε2_at_633_nm": 0.1, "colour_CIELAB": {"L*": 81, "a*": -2, "b*": 0, "C*": 2}, "sunlight_absorbed_by_an_opaque_piece_percent": 38, "daylight_through_a_10_nm_film_percent": 22, "width_of_hyperbolic_range_eV": 0.0, "absorption_of_a_small_sphere_in_water_um2_per_um3": {"400 to 700 nm": 18, "700 to 1350 nm": 5.8}, "mean_interband_ε2_from_800_to_2500_nm": 36}, "structure": {"cell": {"a": 6.941, "c": 17.623}, "sites": [["Pd", "3a", 0, 0, 0], ["Pd", "3a", 0, 0, 0.1968], ["Pd", "3a", 0, 0, 0.4969], ["Rh", "3a", 0, 0, 0.6954], ["Te", "9b", 0.0014, 0.6999, 0.5981], ["Te", "9b", 0.0277, 0.3545, 0.7629]], "relaxed_in": "r²SCAN", "starting_structure": "a calculated one from the Alexandria database"}, "ground_state": {"method": "r²SCAN", "program": "dft", "energy_above_hull_meV_per_atom": 65, "magnetic_order": "none"}, "notes_on_the_results": {"notes": ["The free electrons' plasma energy is 3.54 eV (3.5 across c and 3.7 along c). The mean ε₁ first rises through zero at 5.02 eV, but with an ε₂ of 4.3 that is too damped to count as a plasmon. With such a loss a zero counts only if its width is under a fifth of its energy, and this one's width is 4.08 eV. The lowest zero that is sharp, or has little loss, is the plasmon at 17.61 eV.", "Up to 8 eV, the mean ε₂ of the transitions between bands has a local peak of 5.4 at 6.5 eV. It is already over 1 at 0.3 eV, the lowest energy that is looked at, so no onset is given. A clear window, in which it stays under 1 just above the plasmon, is looked for only where the plasmon lies under 5 eV.", "At 633 nm, depending on the polarisation, it reflects 55% across c and 58% along c, a contrast of 3 points.", "Between 0.5 and 5 eV, a small sphere of it in water absorbs with its most prominent peak at 4.32 eV, where its cross-section for each volume is 83 μm² per μm³ and ε is −1.3 + 4.4i for the polarisation that absorbs most. The sphere's plasmon needs ε₁ near −3.5 and a small ε₂.", "From 5.87 eV to 6.97 eV, ε₁ is negative for one polarisation and positive for another, and that is the widest of several such stretches. But to count as hyperbolic it has to be larger in size than ε₂ in both, and no such range is 0.05 eV wide. Within that stretch it comes nearest at 6.04 eV, where ε is 1.2 + 4.9i across c and −0.73 + 4.5i along c."]}, "run_times": {"this_property": ["r²SCAN single point with independent-particle optics (10 atoms, 320 k-points, 173 bands, k·p interpolation between the k-points): 4.2 min on 4 vCPUs (Intel Xeon)."]}}